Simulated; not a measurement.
{"formula": "HgZnS2", "space_group": "Pmn2_1", "property": "point defect", "of": {"defect": "interstitial H"}, "method": {"name": "DD-RSH-CAM supercell at one k-point, with the atoms held where r²SCAN left them after a search in PBEsol, and corrected for its size", "program": "VASP 6.6.1, with our DFT code for the band gap and the permittivities, and pydefect 0.10.1 for the correction", "known_error": "Hydrogen's levels were 0.13 eV from measured ones on average in eight semiconductors."}, "notes": ["Charges from +1 to −1 were calculated, in a supercell of 48 atoms whose images lie 9.6 Å apart. There, at one mean-value k-point, away from Γ, VASP relaxed twelve defect structures with PBEsol, and then, with r²SCAN, the best at each charge that the defect held. A relaxation stops, often at its first step in the second functional, once it is predicted to gain under 4 meV more in the first or 8 meV in the second, and that gain is counted. One that runs out of steps may have up to 50 meV left. The size correction (after Kumagai and Oba) uses a static permittivity of 12.1 to 14.9 by axis.", "VASP then ran DD-RSH-CAM on four of the defect's structures and on the perfect cell, with the atoms held. Those are the states that were stable in r²SCAN or might become so, and the hybrid hasn't tested any other charge. The valence-band top is the perfect cell's highest level, moved by r²SCAN's step from its k-point to the true top, and the gap of 1.9 eV is DD-RSH-CAM's by our DFT code. These values leave out spin–orbit coupling, which hardly changes the ground state's gap. DD-RSH-CAM's share of exact exchange falls from 100% at short range to 14% at long range, which is the inverse of the crystal's electronic permittivity, and is half way between at 0.4 Å.", "Only its likeliest places were calculated, so a lower one may have been missed. Only the nearest neighbours are listed, so longer bonds may be left out.", "A shallow level's depth isn't the hybrid's own, since the model takes its mass and permittivity from the study in r²SCAN."], "caution": "Some of these results are doubtful; see the notes after them.", "values": {"host_band_gap_eV": 1.89, "stable_charges": [1, 0], "transition_levels": [{"charges": "+1/0", "above_valence_band_eV": 1.88, "below_conduction_band_eV": 0.01, "kind": "shallow donor"}]}, "structure": {"cell": {"a": 3.957, "b": 7.012, "c": 6.495}, "sites": [["Hg", "2a", 0, 0.1002, 0], ["Zn", "2a", 0, 0.4212, 0.4962], ["S", "2a", 0, 0.1066, 0.6062], ["S", "2a", 0, 0.4409, 0.1331]], "relaxed_in": "r²SCAN", "starting_structure": "a calculated one from the Alexandria database"}, "ground_state": {"method": "r²SCAN", "program": "our DFT code", "energy_above_hull_meV_per_atom": 39, "magnetic_order": "none"}, "notes_on_the_results": {"notes": ["As the Fermi level rises through the gap, the defect's charge goes from +1 to 0. (+1/0) is shallow: no deeper state of its electron was found, and a hydrogen-like model with a calculated band mass of 0.14 free-electron masses binds it by roughly 0.01 eV. No negative state was found to be stable in the gap (though the crossing (+1/−1) lies only 0.24 eV inside the conduction band).", "Counting from the valence-band top, the study from r²SCAN's energies, in HSE06's gap of 1.5 eV, has (+1/0) shallow, about 0.01 eV from the conduction-band bottom by a hydrogen-like model.", "At a charge of +1, it has 1 S at 1.36 Å, and one Hg atom has moved 0.7 Å away from it.", "These further numbers aren't settled. Another state at a charge of 0 isn't counted, since some of the charge is in a band. If it is counted, then by DD-RSH-CAM's own states, at +1, 0 and −1, (+1/0) lies 0.63 eV inside the conduction band. The energy of so spread an electron depends on the cell. At its one k-point, the perfect crystal's lowest empty level lies 1.00 eV above the conduction-band bottom, and the electron gains up to 0.26 eV by exchange with itself.", "The remaining notes are on the crystal's structure and ground state.", "Another structure of this formula, one built by analogy in space group P-4m2, lies 5 meV per atom below the crystal.", "Without spin–orbit coupling, a narrow gap in r²SCAN of a compound of Sb, Te, Hg or Tl can be too wide as well as too narrow."]}, "run_times": {"this_property": ["Our DFT code, r²SCAN DFPT permittivity and Born charges with their ground state (8 atoms, 128 k-points, further k-points of its own for the field's response): 17 s on 16 vCPUs (AMD EPYC).", "Our DFT code, RPA@r²SCAN dielectric matrix at one q-point with its ground state (8 atoms, 2 k-points, 752 empty bands, 150 eV screening cutoff): 9 s on 16 vCPUs (Intel Xeon).", "Our DFT code, DD-RSH-CAM single point (8 atoms, 108 k-points): 61 s on 16 vCPUs (Intel Xeon).", "Our DFT code, r²SCAN single point (8 atoms, 54 k-points): 9 s on 4 vCPUs (Intel Xeon).", "Our DFT code, HSE06 single point (8 atoms, 108 k-points): 96 s on 16 vCPUs (Intel Xeon).", "Our DFT code, r²SCAN single point with band energies (8 atoms, 108 k-points, bands at 4 k-points): 12 s on 4 vCPUs (Intel Xeon).", "Our DFT code, r²SCAN DFPT Γ-point phonons, permittivity and Born charges with their ground state (8 atoms, 128 k-points, further k-points of its own for the field's response): 47 s on 16 vCPUs (Intel Xeon).", "pydefect, finite-size charge corrections, 17 runs: 2 to 3 s each on 4 vCPUs, summing to 37 s.", "Its runs, timed or not, include those on the perfect crystal, and the semilocal search for the defect's structures."]}}